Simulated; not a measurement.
{"formula": "TiNiRuGa", "space_group": "F-43m", "property": "Bader charges", "method": {"name": "r²SCAN, with Bader's analysis of the density", "program": "our DFT code", "known_error": "In our tests on over 100 crystals, our DFT code's and VASP's mean charges of an element differed by 0.01 e in the median, and by about 0.3 e at most, in perchlorates, where our DFT code's match a calculation with all the electrons."}, "notes": ["A Bader charge is not an oxidation state: in a salt it's usually smaller, and in an alloy it also counts how the atoms share the space.", "Our own script averages the atoms' charges, and gives any maximum of the density on a bond between two like atoms of a non-metal or metalloid to those atoms.", "Electrons between the atoms, as in an electride, count as an atom's unless the density has a maximum there."], "caution": "The crystal's structure or ground state is in some doubt; see the notes after the results.", "values": {"mean_charges_e": {"Ti": 1.42, "Ni": -0.49, "Ru": -1.13, "Ga": 0.19}, "mean_basin_volumes_Å3": {"Ti": 9.2, "Ni": 13.2, "Ru": 18.3, "Ga": 12.5}}, "structure": {"cell": {"a": 5.968}, "sites": [["Ti", "4a", 0, 0, 0], ["Ni", "4c", 0.25, 0.25, 0.25], ["Ru", "4d", 0.75, 0.75, 0.75], ["Ga", "4b", 0.5, 0.5, 0.5]], "relaxed_in": "r²SCAN", "starting_structure": "a calculated one from the Open Quantum Materials Database"}, "ground_state": {"method": "r²SCAN", "program": "our DFT code", "energy_above_hull_meV_per_atom": 38, "magnetic_order": "ferromagnetic"}, "notes_on_the_results": {"notes": ["The remaining notes are on the crystal's structure and ground state.", "DFT often gives a metal weak moments that the real one lacks, so this one's may not be real."]}, "run_times": {"this_property": ["Our DFT code, r²SCAN single point with Bader charges (4 atoms, 16×16×16 k-mesh, spin-polarised): 82 s on 4 vCPUs (AMD EPYC)."]}}